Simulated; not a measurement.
{"formula": "Cu3VTe4", "space_group": "P-43m", "property": "point defect", "of": {"defect": "N on Te's site"}, "method": {"name": "r²SCAN+rVV10 supercell at one k-point, searched from several starting structures in PBEsol, corrected for its size, and set against HSE06's band edges", "program": "VASP 6.6.1, with our DFT code for the band edges and the permittivity, and pydefect 0.10.1 for the correction", "known_error": "Twenty-four acceptors' levels were 0.26 eV from measured ones on average, and mostly too deep; formation energies were 0.5 eV off for Schottky and Frenkel pairs, nearly all in halides, and a like calculation of neutral oxygen vacancies was 0.8 eV off."}, "notes": ["Charges from +1 to −1 were calculated, in a supercell of 48 atoms whose images lie 10.1 Å apart. There, at one mean-value k-point, away from Γ, VASP relaxed eight defect structures with PBEsol, and then, with r²SCAN+rVV10, the best at each charge that the defect held. A relaxation stops, often at its first step in the second functional, once it is predicted to gain under 4 meV more in the first or 8 meV in the second, and that gain is counted. One that runs out of steps may have up to 50 meV left. The size correction (after Kumagai and Oba) uses a static permittivity of 11.4.", "N₂ is taken as no richer than at 1000 K and 1 bar, and all else is at 0 K.", "Only the nearest neighbours are listed, so longer bonds may be left out.", "The remaining notes are on the crystal's structure and ground state.", "r²SCAN+rVV10 puts Cu's and Ag's filled d levels too high, so such a compound's gap is typically 0.6 to 1.1 eV too narrow, and can close."], "values": {"host_band_gap_eV": 1.1, "stable_charges": [0, -1], "transition_levels": [{"charges": "0/-1", "above_valence_band_eV": 0.06, "below_conduction_band_eV": 1.03, "kind": "shallow acceptor"}], "formation_energy_with_fermi_level_at_valence_band_top_eV": {"0": 2.5, "-1": 2.57}, "formation_energy_with_fermi_level_in_mid_gap_eV": 2.02, "growth_for_these_energies": {"favours_the_defect": "most", "chemical_potentials_from_elements_at_0_K_eV": {"N": -1.07, "Te": 0.0}, "in_equilibrium_with": ["solid CuTe from the Materials Project", "solid VN from the Materials Project"]}}, "structure": {"cell": {"a": 5.846}, "sites": [["Cu", "3c", 0, 0.5, 0.5], ["V", "1b", 0.5, 0.5, 0.5], ["Te", "4e", 0.2467, 0.2467, 0.2467]], "relaxed_in": "r²SCAN+rVV10", "starting_structure": "a calculated one from the Materials Project"}, "ground_state": {"method": "r²SCAN+rVV10", "program": "our DFT code", "energy_above_hull_meV_per_atom": 0, "magnetic_order": "none"}, "notes_on_the_results": {"notes": ["Aligned by the mean electrostatic potential, HSE06's valence-band top lies 0.32 eV below r²SCAN+rVV10's, and its conduction-band bottom 0.05 eV above r²SCAN+rVV10's, whose gap is 0.72 eV with the supercell's settings. These values leave out spin–orbit coupling, which narrows the ground state's gap by 0.09 eV. Unless it is said below, a deep level stays put while those edges move, so its depth changes by that edge's shift.", "The level (0/−1) is shallow: no deeper state of its hole was found by a search that began in PBEsol, and a hydrogen-like model with a calculated band mass of 0.6 free-electron masses binds it by roughly 0.063 eV.", "At a charge of −1, it has 1 V at 1.73 Å and 3 Cu at 2.02 Å, where Te had 3 Cu at 2.54 Å and 1 V at 2.56 Å, and lies 0.8 Å off the site."]}, "run_times": {"this_property": ["Our DFT code, r²SCAN single point, 2 runs (8 atoms): 5 s (54 k-points) and 9 s (256 k-points) on 4 vCPUs (Intel Xeon).", "Our DFT code, r²SCAN single point with band energies (8 atoms, 108 k-points, bands at 51 k-points): 8 s on 16 vCPUs (Intel Xeon).", "Our DFT code, r²SCAN single point with band energies, 2 runs (8 atoms): 7 s (108 k-points, bands at 44 k-points) and 7 s (5×5×5 k-mesh, bands at 4 k-points) on 4 vCPUs.", "Our DFT code, HSE06 single point with band energies (8 atoms, 5×5×5 k-mesh, bands at 4 k-points): 96 s on 16 vCPUs (AMD EPYC).", "Our DFT code, HSE06 single point (8 atoms, 5×5×5 k-mesh): 23 s on 16 vCPUs (AMD EPYC).", "Our DFT code, r²SCAN DFPT Γ-point phonons, permittivity and Born charges with their ground state (8 atoms, 108 k-points, further k-points of its own for the field's response): 1.8 min on 4 vCPUs (Intel Xeon 6975P-C).", "pydefect, finite-size charge corrections, 7 runs: 2 s each on 4 vCPUs (AMD EPYC), summing to 14 s.", "Its runs, timed or not, include those on the perfect crystal, and any on an element, but not those behind its hull of competing phases."]}}